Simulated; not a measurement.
{"formula": "Ba2In2O5", "space_group": "P4/mmm", "property": "dielectric response", "method": {"name": "r²SCAN perturbation theory, at 0 K", "program": "dft", "known_error": "In our tests against measurements, in r²SCAN, electronic permittivities of main-group and closed-shell compounds were typically 4% too high (65 crystals), and static ones from 20 to 40 were 16% off (20, mostly measured at room temperature)."}, "notes": ["In our tests on crystals that have gaps under 1.5 eV and no Pb or Bi, the electronic permittivity was up to 40% off.", "The indices and the reflectance, at normal incidence, hold well below the gap and above the vibrations, and the polarisability is by Clausius and Mossotti's relation. A single permittivity is a mean over directions, and the single index and the reflectance follow from the mean electronic permittivity. The principal indices are listed lowest first, and the birefringence is their spread.", "Tensors have x along a and y in the plane of a and b, and a Born tensor is that of the atom at its site's listed position, with a row for each direction of the field. An element's sites are numbered in the structure's order.", "The listed frequencies are harmonic, at Γ and transverse, with each degenerate set given once. Stability away from Γ wasn't calculated.", "The remaining notes are on the crystal's structure and ground state.", "The gap of an oxide of Zn, Cd, In or tetravalent Sn in r²SCAN is often half the real one."], "caution": "Some of these results are doubtful; see the notes after them.", "values": {"static_permittivity": 32.8, "electronic_permittivity": 4.52, "ionic_permittivity": 28.3, "refractive_index": 2.13, "principal_refractive_indices": [2.034, 2.171, 2.171], "birefringence": 0.138, "reflectance_below_the_gap": 0.13, "electronic_polarisability_Å3_per_formula_unit": 19.1, "static_permittivity_tensor": [[28.2, 0, 0], [0, 28.2, 0], [0, 0, 42.0]], "electronic_permittivity_tensor": [[4.71, 0, 0], [0, 4.71, 0], [0, 0, 4.14]], "born_charges_e": [{"site": "Ba1", "mean": 2.68, "tensor": [[2.69, 0, 0], [0, 2.69, 0], [0, 0, 2.65]]}, {"site": "Ba2", "mean": 2.64, "tensor": [[2.26, 0, 0], [0, 2.26, 0], [0, 0, 3.4]]}, {"site": "In", "mean": 3.17, "tensor": [[3.61, 0, 0], [0, 3.61, 0], [0, 0, 2.28]]}, {"site": "O1", "mean": -2.31, "tensor": [[-2.01, 0, 0], [0, -2.01, 0], [0, 0, -2.9]]}, {"site": "O2", "mean": -2.34, "tensor": [[-3.1, 0, 0], [0, -1.99, 0], [0, 0, -1.93]]}], "infrared_active_frequencies_cm-1": [62, 64, 117, 148, 156, 218, 228, 547, 712], "permittivity_that_each_adds": [10.4, 7.66, 2.74, 0.07, 0.86, 2.01, 3.68, 0.74, 0.1], "other_optical_frequencies_cm-1": [91, 100, 186, 190, 246, 363, 546], "highest_polar_longitudinal_frequency_cm-1": 742}, "structure": {"cell": {"a": 4.212, "c": 8.351}, "sites": [["Ba", "1a", 0, 0, 0], ["Ba", "1b", 0, 0, 0.5], ["In", "2h", 0.5, 0.5, 0.2465], ["O", "1c", 0.5, 0.5, 0], ["O", "4i", 0, 0.5, 0.2838]], "relaxed_in": "r²SCAN", "starting_structure": "a calculated one from the Open Quantum Materials Database"}, "ground_state": {"method": "r²SCAN", "program": "dft", "energy_above_hull_meV_per_atom": 44, "magnetic_order": "none"}, "notes_on_the_results": {"notes": ["The least direct gap is only 1.37 eV in r²SCAN, whose gaps are usually too narrow, so the electronic permittivity and the figures that grow with it may be too large. In our tests r²SCAN's ε∞ was 7% above measurement in GaAs, but 29% in Cu₂O, whose band edge has d states.", "Of the 28.3 that the ions add to the mean permittivity, 10.4 comes from the vibration at 62 cm⁻¹ (kinetic energy 64% Ba, 23% O and 13% In), 7.66 from that at 64 cm⁻¹ (88% Ba) and 3.68 from that at 228 cm⁻¹ (85% O and 12% In). The polar vibrations' mean frequency, weighted by what each adds and taken over inverse squares, is 75 cm⁻¹.", "The lowest optical vibration's kinetic energy is 64% Ba, 23% O and 13% In, and the highest one's 95% O.", "The structure's symmetry forbids piezoelectricity.", "The remaining notes are on the crystal's structure and ground state.", "Another structure of this formula, one from the Materials Project in space group Ima2, lies 43 meV per atom below the crystal."]}, "run_times": {"this_property": ["r²SCAN DFPT Γ-point phonons, permittivity and Born charges with their ground state (9 atoms, 144 k-points, further k-points of its own for the field's response): 48 s on 16 vCPUs (AMD EPYC).", "r²SCAN DFPT Γ-point phonons with their ground state (9 atoms, 576 k-points): 40 s on 16 vCPUs (AMD EPYC).", "Together these used 23 vCPU-minutes."]}}